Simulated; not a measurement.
{"series": "Adatoms on two layers of pseudomorphic Ru on Ir(111)", "what_changes": "the adatom", "about": "These values are gathered from the members' own records, and the series may have further members that aren't given here. A pair of members is compared in the methods that have both. The methods disagree on it if two put it in opposite orders, each by more than any stated margin, and it's otherwise too close to tell if one is within that margin. Signs are counted likewise. A percentage is null where the mean size is within the margin. Agreement between methods doesn't show that they're right.", "quantities": [{"quantity": "barrier for hopping, in the easiest direction, in eV", "methods_and_checks": ["Plane-wave PAW in the DFT code. Sites and paths were searched on a learned potential that was corrected to each member's first method, and were converged in every semilocal one, while any hybrid's values are single points. A barrier for hopping is the highest saddle on the lowest route that was found from the adatom's lowest site to a copy of it, less that site's energy. On flat faces, mostly of metals, r²SCAN+rVV10's barriers have a median error of 26% against 87 measurements, which misses our mark of 20%. No strained, capped, alloyed or partly covered metal was among them."], "members": [{"member": "Co", "r²SCAN+rVV10": 0.253, "PBEsol": 0.364, "RPBE": 0.283}, {"member": "Cu", "note": "Its own record lists a doubt.", "r²SCAN+rVV10": 0.124, "PBEsol": 0.125, "RPBE": 0.096}, {"member": "Mo", "note": "Its own record lists a doubt.", "r²SCAN+rVV10": 0.579, "PBEsol": 0.581, "RPBE": 0.534}, {"member": "Ru", "r²SCAN+rVV10": 0.599, "PBEsol": 0.641, "RPBE": 0.589}, {"member": "W", "note": "Its own record lists a doubt.", "r²SCAN+rVV10": 0.61, "PBEsol": 0.609, "RPBE": 0.57}, {"member": "Ir", "note": "Its own record lists a doubt.", "r²SCAN+rVV10": 0.654, "PBEsol": 0.631, "RPBE": 0.577}], "agreement": {"margin": 0.02, "all methods": {"on_each_member's_sign": {"agree": 6, "disagree": 0}, "on_each_pair's_order": {"agree": 11, "disagree": 0, "too_close_to_tell": 4}}, "PBEsol against r²SCAN+rVV10": {"on_each_member's_sign": {"agree": 6, "disagree": 0}, "on_each_pair's_order": {"agree": 12, "disagree": 0, "too_close_to_tell": 3}, "mean_difference": 0.022, "mean_absolute_difference_as_percent_of_the_mean_size": 6.4, "mean_absolute_difference_in_changes_between_members_as_percent_of_their_mean_size": 21.4}, "RPBE against r²SCAN+rVV10": {"on_each_member's_sign": {"agree": 6, "disagree": 0}, "on_each_pair's_order": {"agree": 11, "disagree": 0, "too_close_to_tell": 4}, "mean_difference": -0.0283, "mean_absolute_difference_as_percent_of_the_mean_size": 8.2, "mean_absolute_difference_in_changes_between_members_as_percent_of_their_mean_size": 17.4}}}, {"quantity": "adsorption energy, in eV", "methods_and_checks": ["Plane-wave PAW in the DFT code. Sites and paths were searched on a learned potential that was corrected to each member's first method, and were converged in every semilocal one, while any hybrid's values are single points. An adsorption energy is from the clean slab and the free atom, and is negative where the atom binds. Against 26 measured adsorption energies of metal atoms, nearly all on metals, r²SCAN+rVV10's median error is 26% (0.53 eV; always guessing the measured median gives 15%), and it binds too strongly in 21. That misses our mark of 10%."], "members": [{"member": "Co", "r²SCAN+rVV10": -4.016, "PBEsol": -4.853, "RPBE": -3.561}, {"member": "Cu", "note": "Its own record lists a doubt.", "r²SCAN+rVV10": -3.527, "PBEsol": -3.512, "RPBE": -2.686}, {"member": "Mo", "note": "Its own record lists a doubt.", "r²SCAN+rVV10": -5.048, "PBEsol": -6.136, "RPBE": -4.789}, {"member": "Ru", "r²SCAN+rVV10": -5.458, "PBEsol": -6.468, "RPBE": -4.971}, {"member": "W", "note": "Its own record lists a doubt.", "r²SCAN+rVV10": -6.83, "PBEsol": -7.688, "RPBE": -6.304}, {"member": "Ir", "note": "Its own record lists a doubt.", "r²SCAN+rVV10": -6.401, "PBEsol": -7.138, "RPBE": -5.653}], "agreement": {"margin": 0.02, "all methods": {"on_each_member's_sign": {"agree": 6, "disagree": 0}, "on_each_pair's_order": {"agree": 15, "disagree": 0}}, "PBEsol against r²SCAN+rVV10": {"on_each_member's_sign": {"agree": 6, "disagree": 0}, "on_each_pair's_order": {"agree": 15, "disagree": 0}, "mean_difference": -0.752, "mean_absolute_difference_as_percent_of_the_mean_size": 14.5, "mean_absolute_difference_in_changes_between_members_as_percent_of_their_mean_size": 26.4}, "RPBE against r²SCAN+rVV10": {"on_each_member's_sign": {"agree": 6, "disagree": 0}, "on_each_pair's_order": {"agree": 15, "disagree": 0}, "mean_difference": 0.553, "mean_absolute_difference_as_percent_of_the_mean_size": 10.6, "mean_absolute_difference_in_changes_between_members_as_percent_of_their_mean_size": 15.9}}}]}